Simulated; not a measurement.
{"molecule": "AuBr", "what": "How gold monobromide ionises, takes up an electron and breaks into ions, in the gas", "formula": "AuBr", "about": "Each species is calculated as one molecule in vacuum, in its lowest form found. Molecules are chosen to fill series, and some have never been made.", "series": ["The ions of MBr, in the gas", "The ions of AuX, in the gas", "The ions of AuBrₙ, in the gas", "Ions by the loss of Br from MBr, in the gas", "Ions by the loss of X from AuX, in the gas", "Ions by the loss of Br from AuBrₙ, in the gas"], "method": {"program": "PySCF 2.15.1, with density fitting. Our own code converges most of its orbitals, by direct minimisation, moves the atoms, and does some of its sums in a faster order.", "structures": "Relaxed in ωB97X-D3(BJ) and def2-TZVP (def2-SVP on C and H past 12 atoms), with core potentials beyond Kr, and with diffuse s and p functions for an anion. Differences of its forces gave the harmonic vibrations. Hirshfeld's charges and spins rest on spherical, spin-restricted Hartree–Fock atoms in their ground configurations, with fractional fillings.", "search": "A neutral's shapes, conformers and spins were searched with the learned potential OrbMol-v2, and then with DFT. Each ion was relaxed in its likely spins, first in def2-SVP, from the neutral's structure, from forms that the potential proposed and, with up to 8 atoms, from stretched and bent ones. It's the lowest form that any start reached, even if its bonds changed. Other isomers weren't searched for, and may lie lower.", "energies": "Differences of single points on those structures, with all electrons and scalar relativity (X2C), in x2c-TZVPPall with diffuse s, p and d functions (on H, x2c-TZVPall with a diffuse s). Each electronic state is the lowest found in ωB97X-D3(BJ), and the other methods start from it. Open shells are unrestricted, and so is a singlet where that was found to lower it. The main method is ωB97M-V, whose VV10 term is added after convergence, and B2GP-PLYP is a double hybrid. Each species has the spin that is lowest in ωB97M-V, unless all three other functionals put another lower. PBE0, and r²SCAN more so, tend to spread a hole or an extra electron too widely, which makes such ions too stable. An anion counts only if it holds its electron, in ωB97M-V and at its own structure, since the energy of one that doesn't depends on the basis.", "CCSD(T)": "On BHandHLYP's determinant of the same state, in x2c-QZVPPall with diffuse s to f functions (on H, x2c-TZVPPall with diffuse s and p). The empty orbitals are cut to the natural ones with fillings over about 10⁻⁴, and MP2 adds the rest. The valence is correlated, with the outer core of groups 1 to 12 and the filled d shell of groups 13 and 14. It isn't extrapolated to a complete basis.", "shared_terms": "Every method's value includes the same spin–orbit shift, from two-component X2C with Boettger's screening, in a split-valence basis, with 30% exact and 70% non-collinear Slater exchange, whose spin part is scaled where a transition metal's spin would otherwise change. In tests that scaling itself lowered a state by up to 0.14 eV (2% of an ionisation energy), and which states had it isn't recorded. The shift can also miss much of a degenerate level's lowering, which matters most in small radicals of heavy metals. Adiabatic values and thresholds are for 0 K, with the same unscaled zero-point energies. Vertical ones have none. An affinity is positive where the anion lies below the neutral.", "neutrals_whose_search_was_refined_in_PBE0-D3(BJ)_in_dft": ["AuBr"]}, "checks_against_measurements": ["On 24 measured vertical ionisation energies of transition metals' compounds (d⁰ and d¹⁰ halides and oxides, metallocenes and two carbonyls), ωB97M-V is off by a mean of 0.22 eV (2.3%), which passes the limit of 5% that was set beforehand, as do its trends. It had no case like this one, so this counts as unchecked.", "On 23 measured adiabatic ionisation energies of transition metals' compounds (small oxides, carbonyls, Cp compounds and three monofluorides), ωB97M-V is off by a mean of 0.22 eV (2.9%), which passes the limit of 5% that was set beforehand, as do its trends. It had no case like this one, so this counts as unchecked.", "On 36 measured adiabatic electron affinities of transition metals' compounds (mostly oxides and carbonyls, with only two halides), ωB97M-V is off by a mean of 0.20 eV (9.8%), which passes the limit of 12% that was set beforehand, as do its trends. Its mean signed error is -5.6%, and its largest is 0.82 eV. Its differences between related molecules are 32% off, and 71 of the 72 that are clearly not zero have the right sign. The other methods' mean errors are PBE0-D3(BJ) 9.5% on 36, r²SCAN-D4 10.7% on 36, B2GP-PLYP-D3(BJ) 18.5% on 36, CCSD(T) 4.9% on 30.", "On 14 measured vertical detachment energies (two thirds of them of metal halides' closed-shell anions), ωB97M-V is off by a mean of 0.13 eV (2.7%), but that is too few to judge. It gave no value for 1 more. Its mean signed error is -2.0%, and its largest is 0.22 eV. Its differences between related molecules are 17% off, and 5 of the 5 that are clearly not zero have the right sign. The other methods' mean errors are PBE0-D3(BJ) 11.1% on 14, r²SCAN-D4 15.0% on 14, B2GP-PLYP-D3(BJ) 5.4% on 14, CCSD(T) 1.2% on 14.", "On 16 measured thresholds of dissociative ionisation (of halomethanes, three hydrides and three carbonyls), ωB97M-V is off by a mean of 0.25 eV (2.1%), which passes the limit of 3% that was set beforehand, as do its trends. It had no case like this one, so this counts as unchecked.", "Vertical affinities and the other thresholds have no check of their own."], "check_of_the_search": "120 of these molecules, of up to 25 atoms, were drawn at random and calculated again from other starts, with twice the search. Of 63 main-group ones, 59 kept their ionisation energies and adiabatic affinity within 0.05 eV (about 0.5% of an ionisation energy), and in 1 a value changed by over 0.2 eV or only one search found the ion. Of 57 with a transition metal, 54 kept their ionisation energies and adiabatic affinity within 0.05 eV (about 0.5% of an ionisation energy), and in none a value changed by over 0.2 eV or only one search found the ion.", "check_in_a_second_code": "Psi4 1.11 repeated ωB97M-V's single points for 56 small molecules drawn at random, from its own first guess and with no search for the electronic state. Of 99 adiabatic ionisation energies and affinities, 88 agree within 0.02 eV (about 0.2% of an ionisation energy, or 1% of an affinity), and 9 differ by over 0.1 eV. In 8 of those Psi4's total energies are the higher, as they would be if it stopped in a higher state. The median difference is 0.3 meV. ", "doubts": ["Some of these results are doubtful; see the notes after them."], "ionisation": {"vertical_ionisation_energy": {"eV": {"ωB97M-V": 9.67, "PBE0-D3(BJ)": 9.73, "r²SCAN-D4": 9.77, "B2GP-PLYP-D3(BJ)": 9.8, "CCSD(T)": 9.82}, "agreement": "They agree on its sign, and span 0.15 eV (2% of ωB97M-V's).", "of_which_eV": {"spin–orbit": -0.23}}, "adiabatic_ionisation_energy": {"eV": {"ωB97M-V": 9.66, "PBE0-D3(BJ)": 9.74, "r²SCAN-D4": 9.78, "B2GP-PLYP-D3(BJ)": 9.81, "CCSD(T)": 9.82}, "agreement": "They agree on its sign, and span 0.16 eV (2% of ωB97M-V's).", "of_which_eV": {"zero-point": 0.0, "spin–orbit": -0.22}}, "the_ion's_relaxation_from_the_neutral's_structure_in_ωB97M-V_eV": 0.0, "the_orbital_that_is_emptied_in_ωB97M-V": {"percent_on": {"Br 4p": 88, "Au 5d": 11}, "rms_radius_Å": 1.5, "without_that_electron_it_is_a": "doublet"}}, "attachment": {"vertical_electron_affinity": {"eV": {"ωB97M-V": 1.89, "PBE0-D3(BJ)": 2.0, "r²SCAN-D4": 2.16, "B2GP-PLYP-D3(BJ)": 2.0, "CCSD(T)": 2.04}, "agreement": "They agree on its sign, and span 0.27 eV (14% of ωB97M-V's).", "of_which_eV": {"spin–orbit": 0.03}}, "adiabatic_electron_affinity": {"eV": {"ωB97M-V": 2.02, "PBE0-D3(BJ)": 2.11, "r²SCAN-D4": 2.27, "B2GP-PLYP-D3(BJ)": 2.12, "CCSD(T)": 2.15}, "agreement": "They agree on its sign, and span 0.25 eV (12% of ωB97M-V's).", "of_which_eV": {"zero-point": 0.01, "spin–orbit": 0.02}}, "anion's_vertical_detachment_energy": {"eV": {"ωB97M-V": 2.2, "PBE0-D3(BJ)": 2.31, "r²SCAN-D4": 2.49, "B2GP-PLYP-D3(BJ)": 2.32, "CCSD(T)": 2.35}, "agreement": "They agree on its sign, and span 0.29 eV (13% of ωB97M-V's).", "of_which_eV": {"spin–orbit": 0.02}}, "the_ion's_relaxation_from_the_neutral's_structure_in_ωB97M-V_eV": -0.13, "the_extra_electron's_orbital_in_the_relaxed_anion_in_ωB97M-V": {"percent_on": {"Au 6s": 64, "Br 4p": 20, "beyond the free atoms' filled and partly filled shells": 9}, "rms_radius_Å": 2.2, "without_that_electron_it_is_a": "singlet"}}, "breaking": {"a_threshold_is": "The least energy that an electron has to bring, for two parts at rest in their lowest forms. An ion can appear later than that, since no barrier or rate of breaking is calculated, and attachment happens only at the molecule's resonances, which aren't calculated either. A negative threshold means that the step gives out energy. To break a bond into neutrals or an ion pair, an electron usually has to excite the molecule first, which can take several eV more than the energy given. Only the breaks that are listed were calculated, and another, such as one within a ligand or the loss of H2 or HX, may need less.", "breaks": [{"parts": [{"species": "Au", "name": "gold atom", "spins": {"Au": "doublet", "Au⁺": "singlet", "Au⁻": "singlet"}, "in_ωB97M-V_eV": {"adiabatic ionisation energy": 8.91, "adiabatic electron affinity": 1.87}}, {"species": "Br", "name": "bromine atom", "spins": {"Br": "doublet", "Br⁺": "triplet", "Br⁻": "singlet"}, "in_ωB97M-V_eV": {"adiabatic ionisation energy": 11.71, "adiabatic electron affinity": 3.23}}], "thresholds": [{"bond dissociation energy at 0 K": "AuBr → Au + Br", "eV": {"ωB97M-V": 2.55, "PBE0-D3(BJ)": 2.6, "r²SCAN-D4": 2.74, "B2GP-PLYP-D3(BJ)": 2.55, "CCSD(T)": 2.57}, "agreement": "They agree on its sign, and span 0.19 eV (7% of ωB97M-V's).", "of_which_eV": {"zero-point": -0.02, "spin–orbit": -0.11}}, {"dissociative ionisation": "e⁻ + AuBr → Au⁺ + Br + 2 e⁻", "eV": {"ωB97M-V": 11.45, "PBE0-D3(BJ)": 11.88, "r²SCAN-D4": 12.34, "B2GP-PLYP-D3(BJ)": 11.79, "CCSD(T)": 11.73}, "agreement": "They agree on its sign, and span 0.89 eV (8% of ωB97M-V's).", "of_which_eV": {"zero-point": -0.02, "spin–orbit": -0.08}, "dissociation_energy_of_AuBr⁺_into_these_in_ωB97M-V_eV": 1.79}, {"dissociative ionisation": "e⁻ + AuBr → Au + Br⁺ + 2 e⁻", "eV": {"ωB97M-V": 14.26, "PBE0-D3(BJ)": 14.35, "r²SCAN-D4": 14.56, "B2GP-PLYP-D3(BJ)": 14.22, "CCSD(T)": 14.24}, "agreement": "They agree on its sign, and span 0.34 eV (2% of ωB97M-V's).", "of_which_eV": {"zero-point": -0.02, "spin–orbit": -0.16}, "dissociation_energy_of_AuBr⁺_into_these_in_ωB97M-V_eV": 4.59}, {"dissociative attachment": "e⁻ + AuBr → Au⁻ + Br", "eV": {"ωB97M-V": 0.68, "PBE0-D3(BJ)": 0.55, "r²SCAN-D4": 0.48, "B2GP-PLYP-D3(BJ)": 0.41, "CCSD(T)": 0.29}, "agreement": "They agree on its sign, and span 0.39 eV (57% of ωB97M-V's).", "of_which_eV": {"zero-point": -0.02, "spin–orbit": -0.13}, "dissociation_energy_of_AuBr⁻_into_these_in_ωB97M-V_eV": 2.7}, {"dissociative attachment": "e⁻ + AuBr → Au + Br⁻", "eV": {"ωB97M-V": -0.68, "PBE0-D3(BJ)": -0.66, "r²SCAN-D4": -0.58, "B2GP-PLYP-D3(BJ)": -0.68, "CCSD(T)": -0.69}, "agreement": "They agree on its sign, and span 0.11 eV (16% of ωB97M-V's).", "of_which_eV": {"zero-point": -0.02, "spin–orbit": 0.05}, "dissociation_energy_of_AuBr⁻_into_these_in_ωB97M-V_eV": 1.34}, {"ion pair": "e⁻ + AuBr → Au⁺ + Br⁻ + e⁻", "eV": {"ωB97M-V": 8.22, "PBE0-D3(BJ)": 8.62, "r²SCAN-D4": 9.01, "B2GP-PLYP-D3(BJ)": 8.55, "CCSD(T)": 8.47}, "agreement": "They agree on its sign, and span 0.79 eV (10% of ωB97M-V's).", "of_which_eV": {"zero-point": -0.02, "spin–orbit": 0.07}}]}], "notes": ["In ωB97M-V the lowest dissociative ionisation here is e⁻ + AuBr → Au⁺ + Br + 2 e⁻, at 11.45 eV. It's the lowest in the other methods too.", "In ωB97M-V the lowest dissociative attachment here is e⁻ + AuBr → Au + Br⁻, at -0.68 eV. It's the lowest in the other methods too."]}, "structures": [{"species": "AuBr", "spin": "singlet", "in_ωB97X-D3(BJ)": {"parts": [{"part": "Au", "count": 1, "Hirshfeld_charge_e": 0.27}, {"part": "Br", "count": 1, "distances_Å": {"Au–Br": 2.351}, "Hirshfeld_charge_e": -0.27}], "zero_point_energy_eV": 0.016, "harmonic_wavenumbers_cm⁻¹": "262", "atoms_Å": "Au 0.000 0.000 0.000; Br 0.411 0.955 2.108"}}, {"species": "AuBr⁺", "spin": "doublet", "⟨S²⟩_in_ωB97M-V": 0.75, "spins_relaxed": ["doublet", "quartet"], "starts_relaxed": {"by DFT": 5}, "in_ωB97X-D3(BJ)": {"parts": [{"part": "Au", "count": 1, "Hirshfeld_charge_e": 0.64, "Hirshfeld_spin": 0.13}, {"part": "Br", "count": 1, "distances_Å": {"Au–Br": 2.368}, "Hirshfeld_charge_e": 0.36, "Hirshfeld_spin": 0.87}], "zero_point_energy_eV": 0.013, "harmonic_wavenumbers_cm⁻¹": "215", "atoms_Å": "Au 0.000 0.000 0.000; Br 0.385 0.998 2.112"}}, {"species": "AuBr⁻", "spin": "doublet", "⟨S²⟩_in_ωB97M-V": 0.76, "starts_relaxed": {"by DFT": 4}, "in_ωB97X-D3(BJ)": {"parts": [{"part": "Au", "count": 1, "Hirshfeld_charge_e": -0.43, "Hirshfeld_spin": 0.84}, {"part": "Br", "count": 1, "distances_Å": {"Au–Br": 2.532}, "Hirshfeld_charge_e": -0.57, "Hirshfeld_spin": 0.16}], "zero_point_energy_eV": 0.011, "harmonic_wavenumbers_cm⁻¹": "172", "atoms_Å": "Au 0.000 0.000 0.000; Br 0.412 1.067 2.259"}}], "notes_on_the_results": {"doubts": ["ωB97M-V is 0.39 eV from CCSD(T) for e⁻ + AuBr → Au⁻ + Br, so the main value is unsure.", "The spin–orbit shift, which is only rough for a transition metal's ions, is 0.23 eV for the vertical ionisation energy (and over 0.1 eV for the adiabatic ionisation energy and 3 thresholds)."]}, "run_times": ["ωB97X-D3(BJ) relaxations of a neutral species, with its vibrations, and its single points in four functionals and with spin–orbit coupling, and its ions at that structure, its Hartree–Fock orbitals and its dipole in small fields, in PySCF, 3 runs (1 to 2 atoms): 18 to 457 s each on 4 vCPUs (AMD EPYC, Intel Xeon).", "CCSD(T) in a quadruple-zeta basis, in PySCF, 3 runs (2 atoms): 103 to 222 s each on 8 vCPUs (AMD EPYC, Intel Xeon).", "ωB97X-D3(BJ) relaxations of a cation, with its vibrations, and its single points in four functionals and with spin–orbit coupling, in PySCF, 3 runs (1 to 2 atoms): 17 to 192 s each on 4 vCPUs (AMD EPYC).", "ωB97X-D3(BJ) relaxations of an anion, with its vibrations, and its single points in four functionals and with spin–orbit coupling, in PySCF, 3 runs (1 to 2 atoms): 22 to 209 s each on 4 vCPUs (AMD EPYC).", "CCSD(T) in a quadruple-zeta basis, in PySCF, 6 runs (1 atoms): 13 to 85 s each on 4 vCPUs (AMD EPYC)."]}